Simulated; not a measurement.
{"formula": "MgSiAs2", "space_group": "I-42d", "property": "piezoelectric response", "method": {"name": "r²SCAN, from the Berry phases and stresses of strained cells, the Born charges and the vibrations at Γ, at 0 K", "program": "dft", "known_error": "In our tests of r²SCAN on three crystals like wurtzite, d₃₃ was 2 to 20% from the measured one, and a soft crystal's coefficients, or those whose electrons' and atoms' parts largely cancel, can be much further off."}, "notes": ["The coefficients are the independent ones of one domain, in Voigt's notation, with x along a and y in the plane of a and b. e is for a held strain, and d for a free crystal.", "The remaining notes are on the crystal's structure and ground state.", "The gap in r²SCAN is typically 20 to 30% too narrow, by our tests."], "caution": "Some of these results are doubtful; see the notes after them.", "structure": {"cell": {"a": 5.917, "c": 10.686}, "sites": [["Mg", "4a", 0, 0, 0], ["Si", "4b", 0, 0, 0.5], ["As", "8d", 0.2865, 0.25, 0.125]], "relaxed_in": "r²SCAN", "starting_structure": "a calculated one from the Materials Project"}, "values": {"largest_longitudinal_e_C_per_m2": 0.14, "largest_longitudinal_d_pC_per_N": 1.7, "largest_shear_d_pC_per_N": 4.8, "size_of_hydrostatic_d_pC_per_N": 0.0, "largest_longitudinal_g_mV_m_per_N": 17.8, "largest_thickness_coupling_k2_percent": 0.2, "largest_shear_thickness_coupling_k2_percent": 0.5, "largest_clamped_film_e31f_C_per_m2": 0.18, "largest_harvesting_figure_GPa": 0.3, "e_C_per_m2": {"e14": 0.1, "e36": 0.18}, "d_pC_per_N": {"d14": 2.0, "d36": 4.8}, "elastic_constants_GPa": {"C11": 106, "C12": 45.6, "C13": 54.3, "C33": 76.6, "C44": 47.5, "C66": 37.0}}, "ground_state": {"method": "r²SCAN", "program": "dft", "energy_above_hull_meV_per_atom": 0, "magnetic_order": "none"}, "notes_on_the_results": {"notes": ["The longitudinal e is largest in size along (x, y, z) = (0.58, 0.58, 0.58), at +0.14 C/m². Of that, −0.57 comes from the electrons with the atoms held, and +0.71 from the atoms' shifts.", "A plate's most nearly longitudinal thickness vibration has a coupling k² of up to 0.2%, with the plate's normal along (x, y, z) = (0.57, 0.57, 0.59). Along it, the static permittivity with the cell held is 10.8, and the stiffness against stretching is 125 GPa. A shear thickness vibration's k² is up to 0.5%, with the normal along (x, y, z) = (0.73, 0.00, 0.68).", "In a film that its substrate holds in the plane, the transverse coefficient e₃₁,f, which is the charge on its faces for a stretch in the plane, is up to 0.18 C/m² in size, with the film's normal along c. The harvesting figure e₃₁,f²/ε is up to 0.3 GPa, with the normal along c, where the film's relative permittivity is 11.0.", "In size, the largest longitudinal d is 1.7 pC/N, along (x, y, z) = (0.58, 0.58, 0.58). The largest voltage coefficient g of a plate with electrodes on its faces, which is d over the free crystal's permittivity, both along its normal, is 17.8 mV m/N, along (x, y, z) = (0.58, 0.58, 0.57). The largest shear coefficient of any cut is 4.8 pC/N in size, with the field along c, and the shear in the plane normal to the field. The crystal isn't polar, so an equal pressure on all sides gives no polarisation.", "The electrons' and the atoms' parts largely cancel, so e and the figures that follow from it are rough."]}, "run_times": {"this_property": ["r²SCAN DFPT Γ-point phonons, permittivity and Born charges with their ground state (8 atoms, 75 k-points, 144-point k-mesh for the field's response in a reduced basis): 3.8 min on 16 vCPUs (Intel Xeon).", "r²SCAN single point with Berry-phase polarisation, 5 runs (8 atoms, 6×6×6 k-mesh): 15 to 69 s each on 4 vCPUs, summing to 2.5 min.", "Together these used 71 vCPU-minutes."]}}